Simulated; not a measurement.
{"formula": "RbAgCaCl4", "space_group": "P2_1/m", "property": "band gap", "method": {"name": "HSE06, without phonons or spin–orbit coupling, but for the values that name the coupling", "program": "dft"}, "notes": ["Coordinates of k are in the reciprocal axes of the conventional cell."], "structure": {"cell": {"a": 6.835, "b": 6.89, "c": 8.274, "beta": 97.53}, "sites": [["Rb", "2e", 0.1854, 0.25, 0.0551], ["Ag", "2e", 0.3687, 0.25, 0.6803], ["Ca", "2e", 0.8219, 0.25, 0.5481], ["Cl", "2e", 0.4514, 0.25, 0.3914], ["Cl", "2e", 0.694, 0.25, 0.8584], ["Cl", "4f", 0.0917, 0.5068, 0.7052]], "relaxed_in": "r²SCAN+rVV10", "starting_structure": "a calculated one from the Alexandria database"}, "values": {"band_gap_eV": 4.89, "gap_type": "indirect", "valence_top_at": "zone-boundary point k = (0.5, 0, 0)", "conduction_bottom_at": "Γ", "least_direct_gap_eV": 4.95, "least_direct_gap_at": "Γ", "band_gap_with_spin_orbit_eV": 4.86}, "ground_state": {"method": "r²SCAN+rVV10", "program": "dft", "energy_above_hull_meV_per_atom": 70, "band_gap_eV": 3.9, "magnetic_order": "none"}, "notes_on_the_results": {"notes": ["The gap with spin–orbit coupling is HSE06's, less the 0.03 eV that the coupling takes from the gap in r²SCAN on this structure."], "on_the_method": {"known_error": "In our tests on ten ionic halides to which it gave 4 to 6 eV, HSE06 was 1.1 to 2.6 eV narrower than the measured band gap."}}, "run_times": {"this_property": ["HSE06 single point with band energies (14 atoms, 18 k-points, bands at 7 k-points): 25 s on 16 vCPUs (Intel Xeon).", "r²SCAN single point (14 atoms, 30 k-points): 14 s on 4 vCPUs (Intel Xeon).", "r²SCAN single point (14 atoms, 120 k-points): 15 s on 16 vCPUs (Intel Xeon).", "r²SCAN single point with band energies, 2 runs (14 atoms, 30 k-points): 12 s (bands at 85 k-points) and 15 s (bands at 36 k-points) on 16 vCPUs.", "r²SCAN+SOC single point with band energies (14 atoms, 30 k-points, with a search for the band edges over many further k-points): 19 s on 16 vCPUs (Intel Xeon).", "Together these used 24 vCPU-minutes.", "Of these, the runs added for a study of the band edges with spin–orbit coupling (methods run: r²SCAN, r²SCAN+SOC) used 17 vCPU-minutes.", "A calculation may also rest on runs that weren't added for it."]}}